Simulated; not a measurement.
{"formula": "LaZnSb", "space_group": "P3m1", "property": "Bader charges", "method": {"name": "r²SCAN+rVV10, with Bader's analysis of the density", "program": "our DFT code", "known_error": "In our tests on over 100 crystals, our DFT code's and VASP's mean charges of an element differed by 0.01 e in the median, and by about 0.3 e at most, in perchlorates, where our DFT code's match a calculation with all the electrons."}, "notes": ["A Bader charge is not an oxidation state: in a salt it's usually smaller, and in an alloy it also counts how the atoms share the space.", "Our own script averages the atoms' charges, and gives any maximum of the density on a bond between two like atoms of a non-metal or metalloid to those atoms.", "Electrons between the atoms, as in an electride, count as an atom's unless the density has a maximum there.", "The values leave out spin–orbit coupling."], "caution": "The crystal's structure or ground state is in some doubt; see the notes after the results.", "structure": {"cell": {"a": 4.454, "c": 4.571}, "sites": [["La", "1a", 0, 0, 0], ["Zn", "1b", "1/3", "2/3", 0.3517], ["Sb", "1c", "2/3", "1/3", 0.5347]], "relaxed_in": "r²SCAN+rVV10", "starting_structure": "a calculated one from the Alexandria database"}, "values": {"mean_charges_e": {"La": 1.43, "Zn": -0.34, "Sb": -1.09}, "mean_basin_volumes_Å3": {"La": 24.1, "Zn": 20.1, "Sb": 34.3}}, "ground_state": {"method": "r²SCAN+rVV10", "program": "our DFT code", "energy_above_hull_meV_per_atom": 123, "magnetic_order": "none"}, "notes_on_the_results": {"notes": ["The remaining notes are on the crystal's structure and ground state.", "The ground state's bands, in r²SCAN+rVV10, touch or overlap only slightly, and that functional can close a real gap."]}, "run_times": {"this_property": ["Our DFT code, r²SCAN+rVV10 single point with Bader charges (3 atoms, 15×15×15 k-mesh): 63 s on 4 vCPUs (Intel Xeon)."]}}